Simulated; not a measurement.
{"formula": "ZrTe3", "space_group": "P2_1/m", "property": "Raman spectrum", "method": {"name": "harmonic modes at Γ, from force constants by displacements in r²SCAN+rVV10", "program": "The DFT code, with our own scripts for the modes and their symmetries", "known_error": "In our tests on 8 metals, half of 23 measured Raman lines were met within 2.1%, but three were 13 to 15% off."}, "notes": ["Only a few kinds of bond are examined in naming a mode's motion, so it may also stretch others.", "The lines' areas aren't calculated.", "The k-points can move a metal's low modes far: in our tests a denser mesh raised one by half in one metal, and made a large imaginary one real in another.", "The values leave out spin–orbit coupling."], "caution": "Some of these results are doubtful; see the notes after them.", "structure": {"cell": {"a": 5.902, "b": 3.944, "c": 10.241, "beta": 97.89}, "sites": [["Zr", "2e", 0.2104, 0.25, 0.3332], ["Te", "2e", 0.0706, 0.25, 0.83], ["Te", "2e", 0.5941, 0.25, 0.8366], ["Te", "2e", 0.7365, 0.25, 0.4466]], "relaxed_in": "r²SCAN+rVV10", "starting_structure": "a measured one from the Crystallography Open Database"}, "values": {"lines_allowed_by_symmetry": 12, "strongest_line_cm-1": null, "strongest_line_percent_of_area": null, "strongest_line_efficiency_1e-9_per_cm_per_sr": null, "total_efficiency_1e-9_per_cm_per_sr": null, "lines": [{"frequency_cm-1": 36, "symmetry": "Ag", "kinetic_energy_and_motion": "Te 95%"}, {"frequency_cm-1": 58, "symmetry": "Bg", "kinetic_energy_and_motion": "Te 84%, Zr 16%"}, {"frequency_cm-1": 60, "symmetry": "Ag", "kinetic_energy_and_motion": "Te 80%, Zr 20%"}, {"frequency_cm-1": 69, "symmetry": "Bg", "kinetic_energy_and_motion": "Te 100%"}, {"frequency_cm-1": 83, "symmetry": "Ag", "kinetic_energy_and_motion": "Te 83%, Zr 17%"}, {"frequency_cm-1": 99, "symmetry": "Bg", "kinetic_energy_and_motion": "Te 100%"}, {"frequency_cm-1": 106, "symmetry": "Ag", "kinetic_energy_and_motion": "Te 89%; stretches Te–Te"}, {"frequency_cm-1": 121, "symmetry": "Ag", "kinetic_energy_and_motion": "Te 99%"}, {"frequency_cm-1": 141, "symmetry": "Ag", "kinetic_energy_and_motion": "Te 94%; stretches Te–Te and Zr–Te"}, {"frequency_cm-1": 171, "symmetry": "Bg", "kinetic_energy_and_motion": "Zr 84%, Te 16%; stretches Zr–Te"}, {"frequency_cm-1": 172, "symmetry": "Ag", "kinetic_energy_and_motion": "Zr 75%, Te 25%; stretches Zr–Te"}, {"frequency_cm-1": 209, "symmetry": "Ag", "kinetic_energy_and_motion": "Zr 66%, Te 34%; stretches Zr–Te"}], "optical_modes_by_where_symmetry_allows_them": {"Raman": "8Ag + 4Bg", "infrared": "3Au + 6Bu"}}, "measured": ["The measured highest Raman-active phonon that isn't an LO mode is about 215 cm⁻¹, at room temperature, by Raman scattering, on a single crystal (Liu et al., arXiv:2210.07512, 2022).", "A measured frequency includes anharmonicity, which a harmonic one leaves out, and a mode that the measurement doesn't see can lie higher."], "ground_state": {"method": "r²SCAN+rVV10", "program": "dft", "energy_above_hull_meV_per_atom": 0, "magnetic_order": "none"}, "notes_on_the_results": {"notes": ["In r²SCAN+rVV10 the crystal has no gap, so any laser would be in resonance.", "A separate calculation of its harmonic spectrum, by frozen waves, found no imaginary mode at its own wavevectors."]}, "run_times": {"this_property": ["r²SCAN+rVV10 finite-difference Γ-point phonons with their ground state (8 atoms, 392 k-points): 7.8 min on 16 vCPUs (AMD EPYC)."]}}